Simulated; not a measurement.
{"formula": "Sr", "space_group": "Fm-3m", "property": "the elastic constants, and the bulk, shear and Young's moduli", "method": {"name": "small strains, starting from the crystal as relaxed in rVV10", "program": "VASP 6.6.1", "run_in": "rVV10", "as_run": ["VASP strained the relaxed crystal, in rVV10."], "in_general": "The cell is strained slightly along each independent direction, its atoms are relaxed, and the elastic constants are read from the stresses, in the ground state's own method and magnetic order. The moduli are Hill's means for a dense polycrystal at 0 K. They say how a perfect crystal gives at first, and nothing of when it yields or breaks. Our DFT code, VASP or ABINIT gives the forces and stresses, and our own scripts fit the constants to them. Outside our DFT code they also relax the atoms, and they correct VASP's stress for its cutoff."}, "notes": ["VASP strained the relaxed crystal, in rVV10."], "caution": "Some of these results are doubtful; see the notes after them.", "values": {"bulk_modulus_in_GPa": 13, "shear_modulus_in_GPa": 7, "Young's_modulus_in_GPa": 18}, "structure": {"cell": {"a": 5.943}, "sites": [["Sr", "4a", 0, 0, 0]], "relaxed_in": "rVV10", "starting_structure": "a measured one from the Crystallography Open Database"}, "notes_on_the_results": {"notes": ["Elastic constants in GPa (atoms relaxed under strains of about 2%): C₁₁ = 15.9, C₁₂ = 11.6, C₄₄ = 15.3.", "A polycrystal, by Hill's mean: bulk modulus 13.1 GPa, shear modulus 7.2 GPa, Young's modulus 18.3 GPa, Poisson's ratio 0.27. The crystal is so anisotropic that the mean is only a rough guide, since Reuss's and Voigt's bounds put the shear modulus between 4.4 and 10.0 GPa."]}, "run_times": {"this_calculation": ["The learned potential PET-OMat, finite-difference Hessian to precondition DFT's relaxation, 2 runs (1 atom): 1 s each on 4 vCPUs (Intel Xeon).", "VASP, rVV10 relaxation in a fixed cell for the elastic constants, 2 runs (1 atom, 20×20×20 k-mesh, 1 step): 87 to 97 s each on 16 vCPUs (AMD EPYC).", "Together these used 49 vCPU-minutes."]}}